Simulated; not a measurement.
{"formula": "Bi2Ge3O9", "space_group": "P6_3/m", "property": "point defect", "of": {"defect": "Sb on Ge's site"}, "method": {"name": "DD-RSH-CAM supercell at one k-point, with the atoms held where r²SCAN left them after a search in PBEsol, and corrected for its size", "program": "VASP 6.6.1, with our DFT code for the band gap and the permittivities, and pydefect 0.10.1 for the correction", "known_error": "Seventeen donors' levels were 0.19 eV from measured ones on average, but the six deeper than 0.1 eV were 0.4 off and the worst 1.7."}, "notes": ["Charges from +1 to −1 were calculated, in a supercell of 84 atoms whose images lie 9.9 Å apart. There, at one mean-value k-point, away from Γ, VASP relaxed ten defect structures with PBEsol, and then, with r²SCAN, the best at each charge that the defect held. A relaxation stops, often at its first step in the second functional, once it is predicted to gain under 4 meV more in the first or 8 meV in the second, and that gain is counted. One that runs out of steps may have up to 50 meV left. The size correction (after Kumagai and Oba) uses a static permittivity of 8.5 to 11.9 by axis.", "Only the nearest neighbours are listed, so longer bonds may be left out.", "In our tests on nine oxides of Zn, Cd or main-group metals, DD-RSH-CAM's gap was always wider than the measured one, by 0.7 eV on average. So this gap may be too wide, and levels may lie nearer one edge or both than is given.", "The remaining notes are on the crystal's structure and ground state.", "With spin–orbit coupling a gap in r²SCAN is usually too narrow, so it needn't be nearer the real one than the gap without."], "caution": "Some of these results are doubtful; see the notes after them.", "values": {"host_band_gap_eV": 5.91, "stable_charges": [1, -1], "transition_levels": [{"charges": "+1/-1", "above_valence_band_eV": 3.6, "below_conduction_band_eV": 2.31}]}, "structure": {"cell": {"a": 7.001, "c": 9.904}, "sites": [["Bi", "4f", "1/3", "2/3", 0.0265], ["Ge", "6h", 0.2915, 0.0745, 0.25], ["O", "6h", 0.0662, 0.7999, 0.25], ["O", "12i", 0.0787, 0.6507, 0.603]], "relaxed_in": "r²SCAN", "starting_structure": "a measured one from the Crystallography Open Database"}, "ground_state": {"method": "r²SCAN", "program": "our DFT code", "energy_above_hull_meV_per_atom": 21, "magnetic_order": "none"}, "notes_on_the_results": {"notes": ["VASP then ran DD-RSH-CAM on three of the defect's structures and on the perfect cell, with the atoms held. Those are the states that were stable in r²SCAN or might become so, and the hybrid hasn't tested any other charge. The valence-band top is the perfect cell's highest level, moved by r²SCAN's step from its k-point to the true top, and the gap of 5.9 eV is DD-RSH-CAM's by our DFT code. These values leave out spin–orbit coupling, which narrows the ground state's gap by 0.15 eV. DD-RSH-CAM's share of exact exchange falls from 100% at short range to 27% at long range, which is the inverse of the crystal's electronic permittivity, and is half way between at 0.4 Å.", "As the Fermi level rises through the gap, the defect's charge goes from +1 to −1. (+1/−1) lies 3.60 eV above the valence-band top and 2.31 eV below the conduction-band bottom. It takes more than one electron at once (negative U), and there the charge 0 lies 0.36 eV higher.", "Counting from the valence-band top, the study from r²SCAN's energies, in HSE06's gap of 4.5 eV, has (+1/−1) at 2.42 eV. That puts (+1/−1) 2.11 eV below HSE06's conduction-band bottom.", "At a charge of +1, it has 5 O at 1.87 to 2.11 Å, where Ge had 4 O at 1.73 to 1.78 Å, and lies 0.5 Å off the site, and 2 O atoms have moved 1.0 to 1.1 Å off their sites. At a charge of −1, it has 3 O at 1.97 to 2.04 Å, where Ge had 4 O at 1.73 to 1.78 Å, and lies 0.5 Å off the site, and 2 O atoms have moved 1.4 to 1.6 Å away from the defect's site.", "At a charge of −1, DD-RSH-CAM leaves a force of 2.3 eV/Å, net of any in the perfect cell, on an atom, so that state might gain up to some tenths of an eV by relaxing.", "The remaining notes are on the crystal's structure and ground state.", "Without spin–orbit coupling, a wide gap in r²SCAN of an oxide of Bi is typically within about 10% of the measured edge of absorption."]}, "run_times": {"this_property": ["Our DFT code, r²SCAN DFPT permittivity and Born charges with their ground state (28 atoms, 48 k-points, 48-point k-mesh for the density and further k-points of its own for the field's response): 27 s on 16 vCPUs (AMD EPYC).", "Our DFT code, RPA@r²SCAN dielectric matrix at one q-point with its ground state (28 atoms, 4 k-points, 1,754 empty bands, 150 eV screening cutoff): 63 s on 16 vCPUs (AMD EPYC).", "Our DFT code, DD-RSH-CAM single point (28 atoms, 18 k-points): 56 s on 16 vCPUs (AMD EPYC).", "Our DFT code, r²SCAN single point, 2 runs (28 atoms): 14 s (48 k-points) and 19 s (108 k-points) on 4 vCPUs.", "Our DFT code, HSE06 single point (28 atoms, 18 k-points): 51 s on 16 vCPUs (AMD EPYC).", "Our DFT code, r²SCAN single point with band energies (28 atoms, 48 k-points, bands at 4 k-points): 9 s on 4 vCPUs (Intel Xeon 6975P-C).", "Our DFT code, r²SCAN DFPT Γ-point phonons, permittivity and Born charges with their ground state (28 atoms, 48 k-points, 48-point k-mesh for the density and further k-points of its own for the field's response): 2.8 min on 4 vCPUs (AMD EPYC 9R05).", "pydefect, finite-size charge corrections, 11 runs: 2 to 3 s each on 4 vCPUs, summing to 27 s.", "Its runs, timed or not, include those on the perfect crystal, and the semilocal search for the defect's structures."]}}